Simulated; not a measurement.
{"material": "amorphous SiO₂/largely crystalline HfO₂ with an oxide layer of 50% Po and 50% Zr", "family": "dipole layers between amorphous silica and largely crystalline hafnia", "design": {"dopant": "Zr", "codopant": "Po", "share": 50}, "added_cations_1e14_per_cm2": {"Po": 3.63, "Zr": 3.63}, "method": "Learned potentials made this structure. NEP89 quenched the two films, and PET-MAD relaxed them, and then, with every mass set to 25 u, melted the middle of the stack at 5000 K, held it at 3200 K for 4.5 ps, cooled it to 1400 K in 9 ps and then to 100 K, and relaxed it. r²SCAN at 500 eV (PAW, Γ point, dipole correction) then relaxed it for up to 12 steps, towards 0.12 eV/Å. Atoms tagged 0 stayed where the potentials put them, and those tagged 2 moved as one body. The undoped stacks' and crystalline oxides' values were calculated beforehand in the DFT code, with the same PAW files. A threshold shift is the vacuum step of a blank, which is the same stack with a layer of HfO₂, less this stack's.", "check_against_measurements": "This method missed its check: for six elements, differences between mean shifts were 0.32 V off, where 0.25 was allowed and predicting no change gives 0.44. That supports a large change's direction, and not its size. The other quantities are unchecked. No measured shift was compared for Po. No measured shift was compared for Zr.", "limits": "There is no silicon channel, gate metal or fixed charge, and the layer was put at the interface by hand. The potentials have no explicit long-range electrostatics. PET-MAD's energies favour large dipoles more than r²SCAN's do, so it probably exaggerates differences between layers. The slab's free faces can set its gap. The melt's height is fixed by an assumed volume for each oxide, which the added thickness mostly repeats.", "note": "This is one small glass. Its step scatters from glass to glass by 0.6 to 1.2 V, depending on the layer, so only the mean of many is a prediction. A state's shares are as the DFT code divides it among the atoms, and another division would give other shares.", "zero_of_the_shifts": "The blank only adds HfO₂ to HfO₂, which should shift nothing, yet its vacuum step lies 0.26 ± 0.05 V from that of the stack with no layer, for an unknown cause. So the zero of these shifts is unsure by about that much, and those from the blank were mostly more negative than the measured ones.", "threshold_shift_of_all_cells_V": {"mean": -0.656, "standard_error": 0.065, "cells": 125, "mean_from_the_stack_with_no_layer": -0.385}, "r2SCAN": {"vacuum_step_hafnia_less_silica_eV": -1.002, "slab_gap_eV": 3.575, "highest_filled_state_shares": {"O": 0.91, "Si": 0.0, "Hf": 0.01, "Po": 0.07, "Zr": 0.0}, "lowest_empty_state_shares": {"O": 0.45, "Si": 0.03, "Hf": 0.01, "Po": 0.5, "Zr": 0.0}, "threshold_shift_V": -0.387, "largest_force_left_eV_per_angstrom": 0.116, "dopants": {"Po": {"effective_coordination_number": 3.3, "oxygen_bond_angstrom": 2.039, "share_of_its_oxygens_on_Si": 0.46, "share_of_its_oxygens_on_Hf": 0.31}, "Zr": {"effective_coordination_number": 5.19, "oxygen_bond_angstrom": 2.076, "share_of_its_oxygens_on_Si": 0.3, "share_of_its_oxygens_on_Hf": 0.55}}, "Si_O_Si_bridges": 42, "oxygens_on_one_Si": 12, "O_O_bonds": 0}, "structure_from_the_learned_potentials": {"cell_angstrom": [10.5, 10.5, 30.0], "elements": "O O O Si O O Si Si O O O O O O Si O O Si Si O O O Si O O Si Si Si Si O O O Si Si O O O O O O O O O Si O Si O O O O O O Si Si Si O Si O Si O Si O O Si O Si Si O O O O O O O Hf O O O Hf O O O Hf O O O O Hf Hf Hf O Hf Hf Hf O Hf Hf O Hf O Hf Hf O O O Hf Hf O O O O O Hf O O O Hf O O O Hf Hf O Hf O Hf Hf O O O O O O O O O Hf O O O O O O O O O O Po O O O O O O O O Zr Po O O O Po Zr Po O Zr Zr O", "tags": "001010111011001110000110000011110101011110001100110011000111111100001100212122211211121222112121112111212212211112122212222121111112221122221212111111111111111111111111", "positions_angstrom": [[1.993, 1.491, 9.083], [4.124, 2.274, 7.686], [6.92, 9.46, 12.522], [9.264, 4.665, 6.162], [8.714, 9.312, 10.52], [5.684, 2.677, 5.655], [4.604, 9.474, 9.629], [5.668, 10.434, 12.227], [7.826, 1.216, 10.302], [8.797, 4.752, 7.717], [6.702, 10.011, 18.837], [0.617, 3.724, 11.388], [2.145, 7.383, 8.147], [10.11, 0.345, 8.839], [5.288, 4.155, 10.101], [1.099, 8.5, 17.074], [5.335, 10.498, 10.649], [0.971, 0.713, 8.076], [4.201, 2.12, 6.081], [4.209, 0.537, 5.719], [8.827, 8.846, 6.172], [4.449, 10.002, 13.183], [8.606, 0.037, 9.444], [0.707, 1.694, 6.793], [6.186, 9.282, 6.151], [2.077, 8.446, 6.914], [9.853, 7.606, 6.482], [4.667, 9.713, 6.539], [2.875, 10.464, 13.382], [3.06, 9.468, 10.097], [6.433, 4.566, 9.007], [6.276, 3.371, 11.13], [0.854, 7.152, 9.111], [7.254, 2.153, 11.524], [7.365, 2.613, 7.786], [3.877, 3.329, 9.85], [4.688, 10.034, 8.128], [3.493, 7.468, 11.742], [6.228, 6.832, 12.112], [1.047, 7.968, 10.501], [8.71, 6.513, 16.281], [10.065, 7.369, 8.108], [2.804, 2.816, 5.508], [7.881, 3.848, 8.704], [8.803, 1.54, 14.839], [9.402, 1.556, 13.311], [1.689, 9.894, 7.518], [1.978, 3.761, 7.785], [9.006, 5.51, 11.281], [4.192, 6.853, 18.854], [3.549, 8.567, 6.238], [7.71, 10.076, 8.175], [2.376, 8.549, 11.238], [10.108, 4.621, 10.512], [2.926, 2.761, 8.654], [8.186, 3.61, 5.489], [1.425, 3.113, 6.399], [5.242, 7.998, 9.882], [8.492, 9.304, 12.128], [3.663, 1.4, 17.118], [4.957, 6.982, 11.15], [8.531, 2.597, 12.419], [6.268, 1.387, 12.589], [7.693, 5.231, 16.001], [9.304, 6.249, 5.746], [7.235, 2.443, 6.164], [7.643, 9.903, 6.564], [7.726, 0.898, 5.873], [9.03, 3.543, 9.802], [0.556, 5.607, 9.601], [0.268, 4.088, 5.829], [0.856, 7.983, 5.93], [8.376, 4.949, 24.458], [9.646, 6.706, 18.942], [1.832, 3.196, 24.082], [9.451, 4.998, 20.864], [8.374, 1.45, 24.454], [0.36, 10.198, 22.697], [9.747, 8.447, 22.984], [4.266, 1.385, 20.757], [9.678, 3.208, 19.008], [0.358, 3.199, 22.695], [5.565, 8.446, 19.363], [8.349, 9.369, 16.191], [7.011, 4.729, 19.968], [3.083, 10.204, 22.499], [4.208, 8.461, 20.905], [1.832, 10.197, 24.085], [1.833, 6.696, 24.078], [7.083, 6.697, 24.086], [3.754, 8.388, 16.611], [3.142, 3.19, 20.41], [4.499, 8.449, 22.981], [2.864, 10.25, 20.396], [3.127, 8.449, 24.451], [8.133, 10.205, 20.316], [8.141, 6.713, 20.324], [7.296, 5.157, 14.432], [7.079, 3.196, 24.083], [0.419, 2.058, 13.508], [8.217, 3.204, 20.405], [0.321, 4.962, 19.159], [0.684, 1.448, 24.511], [2.429, 10.442, 14.906], [3.127, 4.946, 24.449], [9.746, 1.447, 22.983], [0.335, 1.471, 19.154], [5.935, 8.451, 24.511], [5.608, 3.196, 22.693], [4.176, 10.027, 18.788], [9.455, 1.405, 20.857], [1.937, 9.44, 12.515], [5.44, 1.228, 18.608], [3.085, 6.699, 22.495], [1.63, 6.593, 18.718], [5.611, 6.699, 22.696], [4.494, 1.446, 22.983], [0.686, 4.95, 24.508], [3.624, 4.971, 17.137], [8.334, 10.198, 22.5], [7.082, 10.197, 24.083], [9.744, 4.948, 22.984], [8.377, 8.447, 24.456], [2.731, 3.178, 17.016], [0.686, 8.445, 24.509], [2.868, 6.658, 20.414], [0.288, 8.488, 18.994], [0.652, 1.897, 17.003], [1.709, 8.468, 20.442], [9.456, 8.468, 20.778], [0.8, 4.632, 17.103], [8.333, 6.697, 22.5], [0.361, 6.697, 22.689], [5.934, 4.947, 24.508], [7.001, 1.682, 19.96], [1.71, 1.451, 20.667], [4.498, 4.947, 22.979], [5.933, 1.447, 24.509], [3.08, 3.193, 22.496], [3.125, 1.449, 24.459], [4.246, 4.988, 20.796], [8.33, 3.201, 22.499], [1.719, 4.933, 20.622], [5.613, 10.198, 22.69], [8.914, 7.968, 12.903], [6.343, 5.21, 16.873], [4.621, 5.489, 10.648], [10.184, 7.374, 15.061], [1.634, 10.373, 18.687], [6.514, 1.372, 16.943], [1.848, 3.145, 18.862], [6.735, 6.909, 18.852], [9.617, 10.235, 18.909], [9.333, 0.062, 12.723], [4.613, 3.187, 18.838], [1.576, 6.582, 15.229], [5.44, 5.182, 18.596], [10.27, 3.368, 15.828], [8.46, 3.899, 16.612], [2.901, 1.428, 12.628], [9.849, 5.752, 13.937], [7.216, 0.209, 15.434], [8.008, 6.107, 12.826], [2.012, 3.224, 12.935], [2.217, 3.326, 15.041], [2.689, 10.018, 16.864], [2.613, 6.773, 16.902], [6.972, 8.463, 20.81]]}, "structure_after_r2SCAN": {"cell_angstrom": [10.5, 10.5, 30.0], "elements": "O O O Si O O Si Si O O O O O O Si O O Si Si O O O Si O O Si Si Si Si O O O Si Si O O O O O O O O O Si O Si O O O O O O Si Si Si O Si O Si O Si O O Si O Si Si O O O O O O O Hf O O O Hf O O O Hf O O O O Hf Hf Hf O Hf Hf Hf O Hf Hf O Hf O Hf Hf O O O Hf Hf O O O O O Hf O O O Hf O O O Hf Hf O Hf O Hf Hf O O O O O O O O O Hf O O O O O O O O O O Po O O O O O O O O Zr Po O O O Po Zr Po O Zr Zr O", "tags": "001010111011001110000110000011110101011110001100110011000111111100001100212122211211121222112121112111212212211112122212222121111112221122221212111111111111111111111111", "positions_angstrom": [[1.993, 1.491, 9.083], [4.124, 2.274, 7.686], [6.836, 9.482, 12.495], [9.264, 4.665, 6.162], [8.726, 9.427, 10.591], [5.684, 2.677, 5.655], [4.608, 9.535, 9.647], [5.641, 10.526, 12.224], [7.82, 1.288, 10.265], [8.797, 4.752, 7.717], [6.689, 10.461, 18.915], [0.64, 3.718, 11.356], [2.145, 7.383, 8.147], [10.11, 0.345, 8.839], [5.269, 4.205, 10.072], [1.118, 8.906, 17.136], [5.29, 10.613, 10.649], [0.971, 0.713, 8.076], [4.201, 2.12, 6.081], [4.209, 0.537, 5.719], [8.827, 8.846, 6.172], [4.407, 10.186, 13.195], [8.6, 0.078, 9.442], [0.707, 1.694, 6.793], [6.186, 9.282, 6.151], [2.077, 8.446, 6.914], [9.853, 7.606, 6.482], [4.667, 9.713, 6.539], [2.818, 10.596, 13.375], [3.062, 9.492, 10.104], [6.437, 4.578, 8.991], [6.217, 3.395, 11.116], [0.854, 7.152, 9.111], [7.257, 2.227, 11.49], [7.365, 2.613, 7.786], [3.857, 3.388, 9.831], [4.688, 10.034, 8.128], [3.545, 7.541, 11.774], [6.262, 6.832, 12.124], [1.08, 7.956, 10.514], [8.675, 6.873, 16.243], [10.065, 7.369, 8.108], [2.804, 2.816, 5.508], [7.881, 3.848, 8.704], [8.594, 1.884, 14.877], [9.275, 1.746, 13.403], [1.689, 9.894, 7.518], [1.978, 3.761, 7.785], [9.072, 5.552, 11.365], [4.172, 7.301, 18.888], [3.549, 8.567, 6.238], [7.71, 10.076, 8.175], [2.391, 8.582, 11.258], [10.111, 4.646, 10.533], [2.926, 2.761, 8.654], [8.186, 3.61, 5.489], [1.425, 3.113, 6.399], [5.297, 8.089, 9.935], [8.433, 9.438, 12.191], [3.605, 1.835, 17.132], [4.996, 7.034, 11.162], [8.509, 2.746, 12.376], [6.344, 1.43, 12.595], [7.682, 5.553, 16.082], [9.304, 6.249, 5.746], [7.235, 2.443, 6.164], [7.643, 9.903, 6.564], [7.726, 0.898, 5.873], [9.006, 3.595, 9.831], [0.549, 5.613, 9.599], [0.268, 4.088, 5.829], [0.856, 7.983, 5.93], [8.372, 5.389, 24.52], [9.634, 7.134, 18.984], [1.828, 3.636, 24.144], [9.45, 5.44, 20.916], [8.37, 1.89, 24.516], [0.357, 10.637, 22.759], [9.743, 8.886, 23.046], [4.265, 1.823, 20.812], [9.682, 3.634, 19.09], [0.355, 3.638, 22.757], [5.565, 8.887, 19.425], [8.219, 9.814, 16.242], [7.01, 5.144, 20.004], [3.08, 10.644, 22.561], [4.209, 8.893, 20.959], [1.829, 10.637, 24.147], [1.829, 7.136, 24.14], [7.08, 7.137, 24.148], [3.764, 8.867, 16.667], [3.126, 3.632, 20.467], [4.495, 8.889, 23.043], [2.858, 10.686, 20.461], [3.123, 8.889, 24.513], [8.129, 10.642, 20.384], [8.146, 7.151, 20.382], [7.34, 5.328, 14.507], [7.076, 3.636, 24.145], [0.292, 2.241, 13.648], [8.216, 3.638, 20.479], [0.316, 5.383, 19.224], [0.68, 1.888, 24.573], [2.378, 10.68, 14.9], [3.123, 5.386, 24.511], [9.743, 1.887, 23.045], [0.318, 1.889, 19.223], [5.932, 8.891, 24.573], [5.605, 3.636, 22.755], [4.162, 10.48, 18.853], [9.451, 1.834, 20.917], [1.943, 9.486, 12.533], [5.424, 1.676, 18.732], [3.082, 7.139, 22.557], [1.623, 7.004, 18.783], [5.608, 7.139, 22.758], [4.49, 1.886, 23.045], [0.682, 5.39, 24.57], [3.6, 5.4, 17.178], [8.331, 10.637, 22.562], [7.078, 10.637, 24.145], [9.741, 5.388, 23.046], [8.373, 8.887, 24.518], [2.698, 3.627, 17.055], [0.682, 8.884, 24.571], [2.867, 7.09, 20.477], [0.288, 8.915, 19.058], [0.575, 2.254, 17.084], [1.712, 8.897, 20.498], [9.461, 8.893, 20.831], [0.75, 5.011, 17.13], [8.33, 7.137, 22.562], [0.357, 7.136, 22.751], [5.931, 5.387, 24.57], [6.992, 2.114, 20.06], [1.71, 1.895, 20.722], [4.494, 5.387, 23.041], [5.929, 1.886, 24.571], [3.076, 3.633, 22.558], [3.122, 1.889, 24.521], [4.249, 5.439, 20.836], [8.327, 3.641, 22.561], [1.713, 5.357, 20.69], [5.609, 10.638, 22.752], [8.911, 8.108, 12.948], [6.322, 5.628, 16.927], [4.639, 5.571, 10.593], [10.217, 7.616, 15.073], [1.616, 10.794, 18.759], [6.5, 1.873, 17.061], [1.832, 3.586, 18.905], [6.718, 7.332, 18.93], [9.603, 10.654, 18.976], [9.177, 0.225, 12.862], [4.591, 3.624, 18.902], [1.618, 6.946, 15.308], [5.43, 5.619, 18.668], [10.231, 3.715, 15.911], [8.463, 4.273, 16.747], [2.741, 1.545, 12.598], [9.935, 5.947, 14.014], [7.038, 0.634, 15.574], [8.065, 6.221, 12.885], [1.897, 3.33, 13.006], [2.113, 3.617, 15.094], [2.652, 10.464, 16.913], [2.643, 7.242, 16.985], [6.978, 8.898, 20.866]]}, "run_times": ["melt and quench of 2 cells with the learned potential PET-MAD, 64 runs (168 atoms): 2,238 to 5,325 s each on 4 vCPUs (AMD EPYC, Intel Xeon).", "r²SCAN relaxation, 127 runs (168 atoms): 553 to 5,381 s each on 16 vCPUs (AMD EPYC, Intel Xeon).", "HSE06 single point, 4 runs (168 atoms): 785 to 1,457 s each on 16 vCPUs (AMD EPYC, Intel Xeon)."]}